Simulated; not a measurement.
{"formula": "Na2MoO4", "space_group": "Fd-3m", "property": "relaxed structure and ground state", "method": {"name": "vdW-DF3-opt2", "program": "VASP 6.6.1", "in_general": "The crystal is relaxed with density functional theory in VASP, a plane-wave PAW code, using vdW-DF3-opt2, a nonlocal van der Waals functional, with spin. DFT starts from a learned potential's guess (PET-MAD or PET-OMat) where that lies near the starting structure, and from the starting structure too where the guess goes far. A few collinear magnetic orders are tried wherever a moment survives, and the relaxation keeps the starting symmetry unless such an order lowers it. All this is at 0 K, for perfectly ordered crystals, without zero-point energy, spin–orbit coupling or a Hubbard U. VASP gives the energies, forces and stresses, and our own optimiser moves the atoms and the cell, with the stress corrected for the finite cutoff."}, "structure": {"origin_choice": 2, "cell": {"a": 9.087}, "sites": [["Na", "16c", 0, 0, 0], ["Mo", "8b", 0.375, 0.375, 0.375], ["O", "32e", 0.2617, 0.2617, 0.2617]], "relaxed_in": "vdW-DF3-opt2", "starting_structure": "a measured one from the Crystallography Open Database", "before_relaxation": {"space_group": "Fd-3m", "origin_choice": 2, "cell": {"a": 9.109}, "sites": [["Na", "16c", 0, 0, 0], ["Mo", "8b", 0.375, 0.375, 0.375], ["O", "32e", 0.2627, 0.2627, 0.2627]]}}, "values": {"volume_Å3_per_atom": 13.4, "density_g_per_cm3": 3.65, "formation_energy_eV_per_atom": -2.215, "band_gap_eV": 4.36, "least_direct_gap_eV": 4.38, "magnetic_order": "none"}, "measured": ["Measured at 298 K: a = 9.109 Å (Fortes, Acta Crystallographica E, 2015; COD 2240655). The relaxed volume is 0.7% smaller. In the measured cell, the relaxed fractional coordinates put every atom within 0.02 Å of its measured place."], "notes_on_the_results": {"notes": ["Relaxed Na₂MoO₄: space group Fd-3m, 14 atoms in the primitive cell, 13.40 Å³ per atom, 3.65 g/cm³", "Neighbours: Na has 6 O at 2.38 Å [NaO₆ octahedron, angles 85 to 95°]. Mo has 4 O at 1.78 Å [MoO₄ tetrahedron]. O has 1 Mo at 1.78 Å and 3 Na at 2.38 Å. The shortest Na–Na distance is 3.21 Å, Na–Mo 3.77 Å and Mo–Mo 3.93 Å.", "Formation energy: −2.215 eV per atom, from bcc Na (space group Im-3m), bcc Mo (space group Im-3m) and O₂ molecules.", "Magnetism: no moments survive from a start with parallel spins.", "Band gap (vdW-DF3-opt2): 4.36 eV, indirect, from Γ to a point near k = (0.5, 0, 0). The least direct gap is 4.38 eV, at Γ. Here k is in the reciprocal axes of the conventional cell."]}, "run_times": {"this_calculation": ["VASP, vdW-DF3-opt2 single point, 2 runs (14 atoms): 30 s (3×3×3 k-mesh, spin-polarised, light settings) and 52 s (5×5×5 k-mesh) on 16 vCPUs.", "The learned potential PET-OMat, finite-difference Hessian to precondition DFT's relaxation (14 atoms): 10 s on 4 vCPUs (AMD EPYC).", "VASP, vdW-DF3-opt2 relaxation (14 atoms, 3×3×3 k-mesh, 3 steps): 73 s on 16 vCPUs (Intel Xeon).", "VASP, vdW-DF3-opt2 single point with band energies (14 atoms, 4×4×4 k-mesh, bands at 41 k-points): 80 s on 16 vCPUs (Intel Xeon).", "Together these used 63 vCPU-minutes."]}}